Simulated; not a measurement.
{"film": "amorphous In–Ga–Zn oxide (In:Ga:Zn = 3:1:1)", "defect": "an added H₂ molecule", "series": "H₂ molecules in amorphous In–Ga–Zn oxide (In:Ga:Zn = 3:1:1), from site to site", "method": "Plane-wave PAW DFT in our DFT code, at the one k-point (¼, ¼, ¼) and at the film's own fixed lattice. r²SCAN found the structures, with the middle of a smooth cutoff at 330 eV in the searches and then at 540 eV. HSE06, DD-PBE0 and HISS are single points at those structures, at 510 eV. DD-PBE0 has 1/ε∞ = 0.26 of exact exchange, by the film's calculated ε∞, and HISS is a double range-separated hybrid. An even number of electrons was relaxed without spin, and then tested for a lower magnetic state in r²SCAN, but in the hybrids only at saddles with a narrow gap. \"HSE06, relaxed\" is no single point, but has each structure converged again in HSE06. At each charge DFT relaxed starting structures about the site, and for a full shell that stayed there a learned potential proposed more. The lowest form at the site was taken, which needn't be the lowest in the cell. Where hops were searched, it then settled, step by step, into any lower minimum that it reaches with its electrons kept, either over less than 0.2 eV or, if that minimum is no hop away, by a way no higher than its lowest hop. Values are for the settled form unless they say otherwise. Only intact H₂ was searched, and a split pair may lie lower. Its turning is treated as a harmonic vibration, which is crude in a wide void. A formation energy has the Fermi level at the conduction edge, counts O from ½O₂ and H from ½H₂ at rest, and has Kumagai and Oba's correction for a charge's images. A level (q/q′) is the Fermi level at which those charges tie. Levels are counted from the same method's conduction edge in the perfect cell, with its atoms at rest, so a negative one is in the gap and a positive one in the band. That edge is at Γ, from a 2×2×2 mesh. Electrons that spread over more than a quarter of the atoms are the band's, and give no value. Atoms' shares and charges, lengths and harmonic wavenumbers are r²SCAN's. A free energy adds the ideal gas and three modes for each atom that comes or goes, and no other change in the film's vibrations or edges. To see whether the glass itself had relaxed, each full shell's form was undone, with any missing O put back in the best of up to 25 holes. A form one hop away wasn't, and may include such a gain. It's the end of one of the lowest few hops, and others may end lower. In, Ga and Zn count as bonded to O within 2.65, 2.35 and 2.5 Å, and to H within 2.45, 2.2 and 2.25. A bond to O is broken or made if it passes that by 0.15 Å on both sides. Coordinates are in Å from the O, the vacant site, the H or the middle of two H.", "film's_making": "The film is modelled by 8 cubic, periodic and stoichiometric cells of 168 atoms, with no surface and no hydrogen of their own. A learned potential cooled each from a melt, at 10 K/ps from 1,900 to 700 K, at no pressure. r²SCAN relaxed the cells to zero pressure, though a cube keeps a shear stress of about 1 GPa, and aged them: it put a vacancy (neutral, and +2) or a proton at each O, or a hydride beside each metal atom, relaxed, undid that and relaxed again, and kept any form that was over 0.04 eV lower with no O–O or metal–metal bond. A wider search can still find lower ones. A sputtered or ALD film isn't made so, and its structure may differ.", "known_errors": "At 34 sites r²SCAN's search was repeated with twice the effort and another seed. Of their 60 forms, 49 kept their energy within 0.05 eV. Seven came out lower, by up to 0.4 eV (about 30% of r²SCAN's gap), and four higher, by up to 0.75. Forms in five compositions were relaxed again in cells eight times as large, in r²SCAN at the lower cutoff and with no new search. Some bare vacancies then gave their electrons to the band, and fell by 0.4 to 1.5 eV (30% of r²SCAN's gap or more), so the small cell can hold forms that a film wouldn't. They were all three neutral ones whose filled level lay within 0.3 eV of the conduction edge, three of 13 from there to 0.7, and seven of nine at +1 within 0.6, but none of 13 deeper forms. With electrons kept at the defect, 39 levels moved by 0.05 eV (root mean square; 4% of that gap), and 81 formation energies by 0.06, but 20 others, in which more than five atoms move over 0.5 Å, by 0.18 (15%). At the same structures, 16 r²SCAN levels differed in VASP by 0.04 eV, and 40 formation energies by 0.07 (root mean squares; 3 and 5% of the gap). From each method's conduction edge, 29 levels lay on average 0.57 eV higher in r²SCAN than in the RPA with G₀W₀'s edge, and 0.40 higher in HSE06 (19 and 14% of G₀W₀'s gap). DD-PBE0's and HISS's differed from the RPA's by 2 and 5% of it (root mean squares), though their gaps are 17% wider.", "lab_check": "We found no measured energy of H₂ in such a film, so that is unchecked. In crystalline ZnO, r²SCAN's harmonic H–H stretch was 1.4% under the one that measured lines imply.", "cell": {"atoms": "In42 Ga14 Zn14 O98", "side_Å": 13.01, "film's_density_g/cm³": 6.27}, "site": "cell 1, site 111, an O that was chosen beside its cell's widest void", "cell's_gap_eV": {"r²SCAN": 1.2, "HSE06": 2.21, "DD-PBE0": 3.0, "HISS": 3.12, "HSE06, relaxed": 2.32}, "charges": [{"charge": "0", "starting_structures": "33", "hydrogen_is": "H₂", "hydrogen": [{"nearest_O_Å": 2.199, "other_H_Å": 0.751, "Bader_charge_e": 0.03}, {"nearest_O_Å": 2.587, "other_H_Å": 0.751, "Bader_charge_e": -0.05}], "from_the_chosen_site_Å": 2.62, "film's_change": {"furthest_move": "O by 0.13 Å"}, "atoms_within_3.5_Å_xyz": "H -0.06 -0.12 0.35; H 0.06 0.12 -0.35; O -0.55 -0.91 2.34; Zn -1.10 2.52 -0.26; O -0.88 -1.37 -2.24; O 2.41 1.36 0.33; O -1.83 1.56 -1.74; Zn -1.33 0.86 2.58; O -2.55 -1.67 -0.04; In -0.86 -2.88 -0.72; In -2.64 -0.33 -1.68; Zn 2.08 1.95 -1.46; O 0.91 -3.07 0.33; O -1.52 2.48 1.59; In 3.21 -0.39 0.93; O 0.54 3.17 -1.10", "H's_wavenumbers_cm⁻¹": [4236, 552, 509, 365, 292, 216], "formation_energy_eV": {"r²SCAN": 0.05, "HSE06": 0.14, "DD-PBE0": 0.13, "HISS": 0.07, "HSE06, relaxed": 0.14}, "a_lower_form_one_hop_away": {"hop": "from H₂ to one H on metal and a hydroxyl", "barrier_in_r²SCAN_eV": 0.39, "formation_energy_eV": {"r²SCAN": -0.15, "HSE06": -0.17, "DD-PBE0": -0.18, "HISS": -0.3, "HSE06, relaxed": -0.16}}, "to_add_for_a_free_energy_eV": {"for its H, against 0.05 bar of H₂": {"100 °C": 0.57, "250 °C": 0.77, "400 °C": 0.97}}}], "note_on_the_runs": "A run of rough relaxations has up to four, with the time of all and the steps of the longest.", "run_times": ["rough r²SCAN relaxations of a search, in our DFT code, 11 runs (168 to 170 atoms): 57 to 414 s each on 8 vCPUs (AMD EPYC).", "relaxations with a learned potential, and not DFT (170 atoms): 6 s on one shared H100.", "r²SCAN relaxation and single point, in our DFT code (170 atoms): 276 s on 8 vCPUs (AMD EPYC).", "single points in HSE06, DD-PBE0, HISS, with the search for lower states, in our DFT code, 2 runs (168 to 170 atoms): 39 to 46 s each on one H200.", "HSE06 relaxation and single point, in our DFT code, 2 runs (168 to 170 atoms): 21 to 23 s each on one H200.", "r²SCAN force constants by finite differences, in our DFT code (170 atoms): 505 s on 8 vCPUs (AMD EPYC).", "the molecule H₂ in each method, in our DFT code (2 atoms): 46 s on one H200.", "r²SCAN relaxation and single point, in our DFT code (168 atoms): 18 s on one H200.", "single points in r²SCAN, HSE06, DD-PBE0, HISS, with the search for lower states, in our DFT code (168 atoms): 128 s on one H200.", "single points in HSE06, with the search for lower states, in our DFT code (168 atoms): 41 s on one H200."]}